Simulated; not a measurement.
{"formula": "NaB3O5", "space_group": "P2_1/c", "property": "relaxed structure and ground state", "method": {"name": "SCAN", "program": "VASP 6.6.1", "in_general": "The crystal is relaxed with density functional theory in VASP, a plane-wave PAW code, using SCAN, a meta-GGA functional, with spin. DFT starts from a learned potential's guess (PET-MAD or PET-OMat) where that lies near the starting structure, and from the starting structure too where the guess goes far. A few collinear magnetic orders are tried wherever a moment survives, and the relaxation keeps the starting symmetry unless such an order lowers it. All this is at 0 K, for perfectly ordered crystals, without zero-point energy, spin–orbit coupling, a Hubbard U or long-range dispersion forces. VASP gives the energies, forces and stresses, and our own optimiser moves the atoms and the cell, with the stress corrected for the finite cutoff."}, "structure": {"cell": {"a": 8.862, "b": 11.062, "c": 12.026, "beta": 90.33}, "sites": [["Na", "4e", 0.0664, 0.1691, 0.2115], ["Na", "4e", 0.3903, 0.0884, 0.0772], ["Na", "4e", 0.4095, 0.6303, 0.0617], ["B", "4e", 0.0138, 0.2214, 0.9166], ["B", "4e", 0.1444, 0.6036, 0.4624], ["B", "4e", 0.2068, 0.6181, 0.6628], ["B", "4e", 0.2498, 0.1589, 0.4623], ["B", "4e", 0.2765, 0.1144, 0.6735], ["B", "4e", 0.2942, 0.5369, 0.844], ["B", "4e", 0.3244, 0.5451, 0.3095], ["B", "4e", 0.3588, 0.1654, 0.8589], ["B", "4e", 0.3657, 0.7385, 0.7863], ["O", "4e", 0.017, 0.6755, 0.4784], ["O", "4e", 0.0601, 0.6769, 0.6742], ["O", "4e", 0.1141, 0.1884, 0.4006], ["O", "4e", 0.1742, 0.5759, 0.3552], ["O", "4e", 0.2258, 0.5175, 0.7438], ["O", "4e", 0.2212, 0.1614, 0.5796], ["O", "4e", 0.2278, 0.5678, 0.5514], ["O", "4e", 0.3035, 0.5043, 0.1941], ["O", "4e", 0.3144, 0.0425, 0.428], ["O", "4e", 0.3014, 0.1995, 0.7572], ["O", "4e", 0.3219, 0.7126, 0.6812], ["O", "4e", 0.3564, 0.6507, 0.868], ["O", "4e", 0.3688, 0.254, 0.4434], ["O", "4e", 0.3992, 0.0482, 0.8775], ["O", "4e", 0.4212, 0.6513, 0.3143]], "relaxed_in": "SCAN", "starting_structure": "a measured one from the Crystallography Open Database", "before_relaxation": {"space_group": "P2_1/c", "cell": {"a": 8.99, "b": 11.033, "c": 12.107, "beta": 90.5}, "sites": [["Na", "4e", 0.0594, 0.161, 0.2141], ["Na", "4e", 0.3858, 0.0949, 0.0805], ["Na", "4e", 0.3992, 0.63, 0.0638], ["B", "4e", 0.0154, 0.2197, 0.9165], ["B", "4e", 0.1452, 0.6018, 0.4649], ["B", "4e", 0.2049, 0.6195, 0.6643], ["B", "4e", 0.2488, 0.1577, 0.4641], ["B", "4e", 0.2773, 0.1189, 0.6741], ["B", "4e", 0.286, 0.5403, 0.8471], ["B", "4e", 0.3214, 0.5399, 0.3115], ["B", "4e", 0.3603, 0.1726, 0.8572], ["B", "4e", 0.3601, 0.7412, 0.7882], ["O", "4e", 0.0177, 0.6729, 0.4795], ["O", "4e", 0.0598, 0.6797, 0.6742], ["O", "4e", 0.1157, 0.1913, 0.4008], ["O", "4e", 0.1735, 0.5718, 0.3593], ["O", "4e", 0.221, 0.5198, 0.7472], ["O", "4e", 0.2231, 0.1664, 0.5803], ["O", "4e", 0.2273, 0.5677, 0.5546], ["O", "4e", 0.2973, 0.5009, 0.1969], ["O", "4e", 0.3031, 0.0365, 0.4326], ["O", "4e", 0.3084, 0.2056, 0.7545], ["O", "4e", 0.3193, 0.7147, 0.6837], ["O", "4e", 0.3477, 0.6555, 0.8709], ["O", "4e", 0.3723, 0.2457, 0.4408], ["O", "4e", 0.3953, 0.0541, 0.8796], ["O", "4e", 0.4169, 0.6472, 0.3163]]}}, "values": {"volume_Å3_per_atom": 10.92, "density_g_per_cm3": 2.29, "formation_energy_eV_per_atom": -2.581, "band_gap_eV": 5.94, "least_direct_gap_eV": 5.94, "magnetic_order": "none"}, "measured": ["The calculation began from the structure of COD 2107353 (Krogh-Moe, Acta Crystallographica Section B, 1972)."], "notes_on_the_results": {"notes": ["Relaxed NaB₃O₅: space group P2_1/c, 108 atoms in the primitive cell, 10.92 Å³ per atom, 2.29 g/cm³", "Neighbours: Na1 has 7 O at 2.32 to 2.82 Å. Na2 has 6 O at 2.22 to 2.75 Å [1 more O at 3.15 Å]. Na3 has 6 O at 2.32 to 2.63 Å [1 more O at 3.05 Å]. B1, B2, B5, B6, B8 and B9 have 3 O at 1.33 to 1.40 Å. B3, B4 and B7 have 4 O at 1.43 to 1.51 Å. O1, O2, O3, O4, O7, O8, O11 and O12 have 2 B at 1.35 to 1.48 Å (119 to 130° apart) and 1 Na at 2.27 to 2.50 Å. O5, O9 and O14 have 2 B at 1.35 to 1.49 Å (117 to 137° apart) and 2 Na at 2.44 to 2.75 Å. O6 and O10 have 2 B at 1.33 to 1.43 Å (121 to 139° apart) and 1 Na at 2.60 to 2.82 Å. O13 has 2 B at 1.35 and 1.51 Å (122° apart) and 2 Na at 2.38 and 2.39 Å. O15 has 2 B at 1.36 and 1.46 Å (120° apart) and 1 Na at 2.22 Å. The shortest Na–B distance is 2.77 Å and Na–Na 3.33 Å.", "Formation energy: −2.581 eV per atom, from bcc Na (space group Im-3m), α-rhombohedral B (space group R-3m) and O₂ molecules.", "Magnetism: no moments survive from a start with parallel spins.", "Band gap (SCAN): 5.94 eV, direct, at Γ."]}, "run_times": {"this_calculation": ["The learned potential PET-MAD, first guess at the structure, which DFT may not use (108 atoms): 37 s on 4 vCPUs (Intel Xeon).", "VASP, SCAN single point, 2 runs (108 atoms): 43 min (4 k-points, spin-polarised, light settings) and 66 min (24 k-points) on 16 vCPUs (AMD EPYC).", "The learned potential PET-OMat, finite-difference Hessian to precondition DFT's relaxation (108 atoms): 42 s on 4 vCPUs (Intel Xeon).", "VASP, SCAN relaxation (108 atoms, 4 k-points, 9 steps): 2.2 h on 32 vCPUs (AMD EPYC).", "VASP, SCAN single point with band energies (108 atoms, 12 k-points, bands at 61 k-points): 1.9 h on 32 vCPUs (AMD EPYC).", "Together these used 159 vCPU-hours."]}}